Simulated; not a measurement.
{"subject": "Segregation of C as an interstitial to the coincidence interface of tetragonal WSi2(110) with N-terminated TiN(111)", "series": ["Guests as interstitials at the coincidence interface of tetragonal WSi2(110) with N-terminated TiN(111), in which the guest changes", "C as an interstitial at the interfaces of WSi2 (C11b), in which the other material or the faces that meet changes"], "method": "Plane-wave PAW r²SCAN, at a cutoff of 510 eV, with no spin–orbit coupling, zero-point energy or entropy. The periodic cell has 141 sites and one guest for every 0.71 nm² of the interface, 9.0 Å from its images. Its size is fixed, and its second interface, whose atoms are held, is 14.3 Å away across the WSi2. The learned potential PET-MAD proposed forms at the interface from 66 starts. r²SCAN relaxed 6 of those forms, mostly the likeliest to be lowest. The perfect crystal, in a cell of 81 sites, was searched likewise. The potential also started the guest on the host's sites, with that atom pushed into a hole or onto the face, and in further holes. Forms that DFT found lower from those are included. Throughout, the perfect crystal included, the guest is an added atom. It may prefer another sort of site, which isn't compared here. A guest beside a vacancy wasn't tried, and a large one may lie lower there. Nor was it tried on the sites of the TiN or inside that, where it may lie lower. Relaxations ran to 0.015 eV/Å, looser than the program's default, on 6 k-points with a Gaussian smearing of 0.25 eV. Each energy is a single point on 35 k-points, at a smearing of 0.15 eV, with a search for lower electronic states, extrapolated to no smearing. In those the program solves a few k-points and interpolates to the rest, which isn't its default, and the search's trials take a coarser mesh. The other cells' meshes are about as dense. The other methods are such single points on r²SCAN's lowest structures, scaled to their own volume of WSi2: PBEsol (480 eV, lengths × 0.9988) and RPBE (480 eV, lengths × 1.011). Neighbours are an element's atoms up to 1.25 times as far as its nearest. A segregation energy is a form's energy less that of the guest's lowest form in the perfect crystal, so a negative one means that the interface binds it. The perfect crystal's two low forms were also relaxed in r²SCAN in a cell of 432 sites, where that method puts the other one lower. That changes its lowest energy by -0.09 eV in r²SCAN, -0.08 eV in PBEsol and -0.11 eV in RPBE, and the segregation energies count from there. Whether the guest would dissolve or precipitate isn't tested.", "known_errors": "In our tests on 6 cases at interfaces, twice the area moved the lowest segregation energy by 0.04 eV on average (8% of the mean size, and at most 0.11 eV), and the change in the work of separation by 0.07 eV on average (8% of the mean size, and at most 0.18 eV). Harder searches on other potentials found a form over 0.05 eV lower, in the bulk or at the interface, in none of 20 random cases, and on the faces in 4 of 20. None of those tests had a compound wire or SiO2. An added guest in a conducting compound has many forms. In MoSi2 and WSi2 a defect's energy can converge slowly with the cell's size. So a weak binding's sign may differ at a lower coverage. ", "lab_check": "Too few measurements could be compared to pass or fail our segregation energies at interfaces. Against the only one, a loosely measured enthalpy at Al's interface with Al₂O₃, r²SCAN bound the guest too weakly, by 57% of the measured size.", "clean_interface": {"method": "r²SCAN", "surface_cells_of_wire_and_partner": [4, 9], "angle_between_their_shortest_lattice_vectors_deg": 0.2, "wire_strain_percent": 0, "partner_principal_strains_percent": [1.2, 0.4], "wire_thickness_A": 14.3, "partner_thickness_A": 9.5, "wire_atoms_in_a_full_layer": 12, "wire_atoms_added_at_the_interface": 6, "wires_outer_layers": [{"atoms": 6, "spacing_from_the_partners_first_layer_A": 1.13}, {"atoms": 12, "spacing_from_the_partners_first_layer_A": 3.4}], "pairs_across_the_interface": {"Si-N": {"shortest_A": 1.7, "within_2.18_A": {"pairs_per_nm2": 12.7, "mean_A": 1.81}}, "Si-Ti": {"shortest_A": 2.63, "within_3.25_A": {"pairs_per_nm2": 14.1, "mean_A": 2.88}}, "W-N": {"shortest_A": 2.03, "within_2.8_A": {"pairs_per_nm2": 8.5, "mean_A": 2.15}}, "W-Ti": {"shortest_A": 2.76, "within_3.86_A": {"pairs_per_nm2": 8.5, "mean_A": 2.94}}}, "work_of_separation_J_m2": 3.21, "parted_face": "The faces keep the interface's own arrangement or number of atoms, so they aren't both perfect.", "work_of_adhesion_against_a_perfect_face_J_m2": 2.51, "work_of_parting_one_layer_within_the_wire_J_m2": 4.5, "found_by": "learned potentials' searches over translations and the number of the wire's formula units, with the lowest forms relaxed in r²SCAN. The orientation and termination were chosen, and the interface was kept sharp."}, "in_the_perfect_crystal": [{"form": "interstitial", "r²SCAN": {"nearest_site_of_the_clean_cell_A": 1.63, "guest_to_neighbours_A": {"Si": [1.83, 1.83, 1.95], "W": [2.01, 2.19]}, "guest_Voronoi_volume_A3": 8.4, "largest_move_of_the_host_A": 0.24, "guest_Bader_charge_e": -2.63}}, {"form": "interstitial", "r²SCAN": {"nearest_site_of_the_clean_cell_A": 1.61, "guest_to_neighbours_A": {"W": [1.89, 1.89], "Si": [2.12, 2.12, 2.12, 2.12]}, "guest_Voronoi_volume_A3": 8.6, "largest_move_of_the_host_A": 0.28, "guest_Bader_charge_e": -2.21, "above_the_lowest_eV": 0.1}}], "at_the_interface": [{"form": "interstitial, 0.8 Å from the plane", "such_places_per_nm2": 1.41, "r²SCAN": {"nearest_site_of_the_clean_cell_A": 1.8, "guest_to_neighbours_A": {"Si": [1.84, 1.91, 1.93], "W": [2.32, 2.39]}, "guest_Voronoi_volume_A3": 11.3, "largest_move_of_the_host_A": 0.25, "guest_Bader_charge_e": -2.41, "segregation_energy_eV": -3.91}}, {"form": "interstitial, 0.8 Å from the plane", "such_places_per_nm2": 1.41, "r²SCAN": {"nearest_site_of_the_clean_cell_A": 1.82, "guest_to_neighbours_A": {"Si": [1.8, 1.85, 1.93, 2.04], "W": [2.19]}, "guest_Voronoi_volume_A3": 10.4, "largest_move_of_the_host_A": 1.25, "guest_Bader_charge_e": -2.82, "segregation_energy_eV": -3.79}}, {"form": "interstitial, 1.2 Å from the plane", "such_places_per_nm2": 1.41, "r²SCAN": {"nearest_site_of_the_clean_cell_A": 1.53, "guest_to_neighbours_A": {"Si": [1.84, 1.87, 1.96], "W": [2.22, 2.43, 2.49]}, "guest_Voronoi_volume_A3": 10.3, "largest_move_of_the_host_A": 0.35, "guest_Bader_charge_e": -2.44, "segregation_energy_eV": -3.57}}, {"form": "interstitial, 1.1 Å from the plane", "such_places_per_nm2": 1.41, "r²SCAN": {"nearest_site_of_the_clean_cell_A": 1.64, "guest_to_neighbours_A": {"Si": [1.84, 1.85, 1.96], "W": [2.4, 2.56]}, "guest_Voronoi_volume_A3": 10.8, "largest_move_of_the_host_A": 0.33, "guest_Bader_charge_e": -2.45, "segregation_energy_eV": -3.41}}, {"form": "interstitial, 1.1 Å from the plane", "such_places_per_nm2": 1.41, "r²SCAN": {"nearest_site_of_the_clean_cell_A": 1.65, "guest_to_neighbours_A": {"Si": [1.83, 1.84, 1.9], "W": [2.4, 2.6]}, "guest_Voronoi_volume_A3": 10.5, "largest_move_of_the_host_A": 0.28, "guest_Bader_charge_e": -2.51, "segregation_energy_eV": -3.34}}, {"form": "interstitial, 1.1 Å from the plane", "such_places_per_nm2": 1.41, "r²SCAN": {"nearest_site_of_the_clean_cell_A": 1.34, "guest_to_neighbours_A": {"Si": [1.82, 1.84], "W": [2.22, 2.37, 2.54]}, "guest_Voronoi_volume_A3": 12.3, "largest_move_of_the_host_A": 0.5, "guest_Bader_charge_e": -2.2, "segregation_energy_eV": -3.23}}], "lowest_form": {"segregation_energy_eV": {"r²SCAN": -3.91, "PBEsol": -3.6, "RPBE": -3.37}, "agreement": "The methods agree on the sign. In r²SCAN, PBEsol and RPBE the interface binds the guest. They span 0.54 eV, or 14% of the largest."}, "cohesion": {"method": "The cell is parted between its two materials by 13 Å of vacuum, with a dipole correction, and relaxed. The change in the work of separation is the guest's energy on the faces less that in its lowest form at the interface (Rice and Wang's measure), so a positive one strengthens it and a negative one embrittles it. This is ideal brittle parting, with no plasticity, and it matters only as far as the guest gathers there. r²SCAN relaxed 9 of the potential's forms on the faces. The two materials stay joined at the cell's second interface.", "lab_check": "This sort missed its lab check, of the sign of a guest's effect on adhesion. With the guest in the lowest form that counted on either face, r²SCAN (in some cases r²SCAN+rVV10) had the right sign in 12 of 13 cases where it lowers a measured adhesion, and in 6 of 11 where it raises one (3 of 11 before we found values on oxides' faces unsound, and stopped counting them). With the guest kept on the wire's face those were 9 of 13 and 9 of 11. Most of the measurements are loose, and a bare face can be far more reactive than a real one.", "doubts": ["Some of these results are doubtful; see the notes after them."], "with_the_guest_on_the_face_of_the_wire": {"form": "added, 0.3 Å beneath the outermost plane of the face of WSi2, near a site of Si, whose atom it has pushed out", "r²SCAN": {"site_without_the_guest": {"neighbours": "3 W at a mean 2.50 Å"}, "guest_to_the_pushed_atom_A": 1.82, "guest_off_that_site_A": 0.66, "guest_to_neighbours_A": {"Si": [1.82], "W": [1.99, 2.15, 2.28]}, "largest_move_of_the_host_but_for_the_pushed_atom_A": 0.41, "guest_Bader_charge_e": -1.84, "change_in_work_function_eV": -0.09, "segregation_energy_eV": -4.57}, "change_in_work_of_separation_eV_per_guest": {"r²SCAN": -0.66, "PBEsol": -0.73, "RPBE": -0.84}, "at_this_coverage": {"r²SCAN": {"J_m2": -0.15, "percent_of_the_clean_work": -4.6}}, "agreement": "The methods agree on the sign. In r²SCAN, PBEsol and RPBE it lowers the work of separation of the interface. They span 0.18 eV, or 21% of the largest."}, "with_the_guest_on_the_face_of_the_other_material": {"form": "added, 0.6 Å beyond the outermost plane of the face of TiN", "r²SCAN": {"guest_to_neighbours_A": {"N": [1.24, 1.24]}, "largest_move_of_the_host_A": 0.49, "guest_Bader_charge_e": 1.56, "change_in_work_function_eV": -0.86, "segregation_energy_eV": -3.8}, "change_in_work_of_separation_eV_per_guest": {"r²SCAN": 0.12, "PBEsol": -0.6, "RPBE": -0.29}, "at_this_coverage": {"r²SCAN": {"J_m2": 0.03, "percent_of_the_clean_work": 0.8}}, "agreement": "The methods disagree on the sign. In PBEsol and RPBE it lowers the work of this parting, which isn't the easiest. In r²SCAN it raises the work of this parting, which isn't the easiest. They span 0.72 eV, or 120% of the largest."}, "notes_on_the_results": {"doubts": ["So its faces are metastable, and the value of a guest that disturbs them is unsure by up to about 0.8 eV."]}}, "structure": {"about": "The lowest form at the interface, relaxed in r²SCAN, in Å, from the guest outwards. The interface is normal to z.", "cell": [[9.029, 0.0, 0.0], [4.46, 7.851, 0.0], [0.211, 0.855, 23.809]], "atoms": "C 0.00 0.00 0.00; Si -1.50 0.77 0.73; Si -0.79 -1.21 -1.25; Si 1.34 0.29 -1.36; W -0.87 1.55 -1.50; W 2.16 -0.49 0.90; N 0.64 -1.55 2.15; N -1.07 1.28 2.30; Ti 0.53 0.31 3.16; N 2.08 1.28 2.10; W 1.48 -2.54 -1.32; Si -3.04 0.20 -1.25; Si 1.20 -2.89 1.06; Si 1.38 2.83 -1.30; W 0.30 -0.49 -3.55; N -2.55 -1.57 2.15; Si -0.79 -3.79 -1.28; Si 3.73 -1.24 -1.13; W 3.62 1.49 -1.21; W -3.04 -2.47 -1.26; Ti -1.00 -2.21 3.34; W -4.00 -0.40 1.01; Si 3.41 2.11 1.16; Si -1.98 0.83 -3.58; Ti -2.59 0.34 3.29; Si 0.29 2.17 -3.62; Si -2.68 -3.12 1.17; N 3.53 -1.40 2.18; Si -1.96 -1.79 -3.53; Si 2.56 0.83 -3.54; Ti -1.00 3.07 3.14; N 0.54 3.93 2.20; N -1.01 -0.51 4.48; Ti 2.08 -2.24 3.48; Si 2.57 -1.79 -3.53; Si 0.32 -3.10 -3.55; Ti 1.91 2.95 3.40; Ti 3.50 0.34 3.39; N 1.96 -0.47 4.55; N 0.45 2.10 4.49; N 3.24 3.78 1.88; W -2.00 3.47 -3.59; N 4.82 1.38 2.11; W -4.22 -0.48 -3.51; N 0.49 -3.13 4.53; W 2.53 3.44 -3.56; N -2.56 2.12 4.50; Ti -4.10 -2.20 3.35; Ti -1.01 1.24 5.68; Ti 0.49 -1.38 5.75; Si 1.41 0.17 -5.83; Si -0.82 -1.13 -5.83; N -2.49 -3.13 4.55; W -0.85 1.48 -5.83; N -4.00 -0.49 4.58; N 3.48 2.13 4.57; Ti 1.96 1.24 5.73; Si -4.20 -3.09 -3.51; Si 4.78 2.13 -3.52; Ti -2.52 -1.39 5.77; W 1.43 -2.43 -5.82; Si -3.11 0.17 -5.81; Si 1.41 2.80 -5.83; Si -5.33 -3.81 -1.25; Si 5.96 2.80 -1.30; Ti 5.03 2.94 3.36; Ti 3.53 -1.38 5.78; Ti 0.46 3.88 5.76; Si 3.69 -1.13 -5.81; Si -0.82 -3.75 -5.82; N 0.46 0.37 6.96; W -3.08 -2.43 -5.81; W 3.66 1.48 -5.81; N -1.00 -2.24 6.97; N -2.52 0.37 6.96; N 2.00 -2.24 6.97; N -1.03 2.96 6.94; Ti 4.96 1.24 5.78; Ti 3.50 3.86 5.78; N -5.48 -3.16 4.56; N 3.49 0.37 6.98; N 1.96 2.98 6.96; N 6.40 3.92 2.22; W 0.28 -0.48 -8.10; Ti -1.00 -0.50 8.21; N -4.00 -2.25 7.01; Si 0.26 2.12 -8.11; Si -1.97 0.83 -8.11; Ti 1.99 -0.51 8.16; Ti 0.47 2.10 8.19; Si -1.96 -1.79 -8.07; Si 2.53 0.83 -8.08; Si 2.53 -1.79 -8.10; Si 0.32 -3.08 -8.11; Si -5.33 -3.75 -5.82; Si 5.91 2.80 -5.81; Ti 0.51 -3.15 8.19; Ti -2.56 2.13 8.18; W -2.00 3.44 -8.07; N 4.98 2.98 7.00; W -4.23 -0.48 -8.07; W 2.51 3.45 -8.07; Ti 3.51 2.14 8.20; Ti -2.48 -3.13 8.29; Ti -4.02 -0.48 8.33; Ti 6.46 3.87 5.78; N 0.51 -1.35 9.41; N -1.01 1.25 9.41; Si -4.20 -3.09 -8.07; Si 4.76 2.13 -8.08; N 1.97 1.24 9.34; N -2.42 -1.32 9.29; N 3.39 -1.32 9.24; N 0.45 3.73 9.24; Ti -5.53 -3.13 8.25; W -0.87 1.47 -10.37; Si -0.82 -1.12 -10.43; Si 1.37 0.16 -10.49; N 5.01 1.22 9.26; N 3.46 3.88 9.27; W 1.41 -2.44 -10.37; Si -3.11 0.17 -10.34; Si 1.39 2.77 -10.36; W 0.50 0.39 10.90; W 3.63 1.48 -10.29; W -3.08 -2.43 -10.30; Si 3.65 -1.11 -10.35; Si -0.83 -3.74 -10.35; Si -1.88 -1.00 11.03; Si 0.50 -2.20 11.06; Si -1.76 1.66 11.06; Si 2.93 -1.01 10.97; Si 0.48 3.18 10.98; Si 2.69 1.66 11.01; N 6.52 3.87 9.27; W -4.03 0.46 11.31; Si -5.36 -3.76 -10.28; W -1.86 4.27 11.27; Si 5.91 2.80 -10.31; Si -4.03 -2.25 11.46; W 2.78 4.26 11.30; Si 4.99 3.00 11.42"}, "run_times": ["relaxations with the learned potential PET-MAD, which propose the guest's sites, 4 runs (81 to 141 atoms): 133 to 399 s each on 16 vCPUs (AMD EPYC, Intel Xeon).", "r²SCAN relaxation, 35 runs (81 to 142 atoms): 79 to 1,030 s each on 8 vCPUs (AMD EPYC, AMD EPYC 9755, Intel Xeon).", "r²SCAN single point, with a search for lower electronic states, in the DFT code, 5 runs (81 to 82 atoms): 336 to 524 s each on 8 vCPUs (AMD EPYC, Intel Xeon).", "PBEsol stresses of the perfect crystal, for its lattice, in the DFT code (3 atoms): 22 s on 16 vCPUs (AMD EPYC).", "PBEsol single point, with a search for lower electronic states, in the DFT code, 4 runs (81 to 82 atoms): 93 to 263 s each on 8 vCPUs (AMD EPYC, Intel Xeon).", "RPBE stresses of the perfect crystal, for its lattice, in the DFT code (3 atoms): 25 s on 16 vCPUs (AMD EPYC).", "RPBE single point, with a search for lower electronic states, in the DFT code, 4 runs (81 to 82 atoms): 153 to 252 s each on 8 vCPUs (AMD EPYC, Intel Xeon).", "r²SCAN single point, with a search for lower electronic states, in the DFT code, 7 runs (141 to 142 atoms): 336 to 651 s each on 16 vCPUs (AMD EPYC).", "PBEsol single point, with a search for lower electronic states, in the DFT code, 4 runs (141 to 142 atoms): 21 to 34 s each on one H200.", "RPBE single point, with a search for lower electronic states, in the DFT code, 4 runs (141 to 142 atoms): 27 to 38 s each on one H200.", "r²SCAN single point, with a search for lower electronic states, in the DFT code, 2 runs (141 to 142 atoms): 55 to 67 s each on one H200.", "r²SCAN single point, with a search for lower electronic states, in the DFT code, 5 runs (142 to 433 atoms): 44 to 61 s each on one H100.", "PBEsol single point, with a search for lower electronic states, in the DFT code, 5 runs (142 to 433 atoms): 25 to 32 s each on one H100.", "RPBE single point, with a search for lower electronic states, in the DFT code, 5 runs (142 to 433 atoms): 25 to 40 s each on one H100.", "r²SCAN relaxation, 2 runs (433 atoms): 15 to 18 s each on one H100."]}